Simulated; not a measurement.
{"formula": "Ti3GeO8", "space_group": "C222", "property": "point defect", "of": {"defect": "Sb on Ge's site"}, "method": {"name": "r²SCAN supercell at one k-point, searched from several starting structures in PBEsol, relaxed in VASP, given its energies by single points in our DFT code, corrected for its size, and set against HSE06's band edges", "program": "VASP 6.6.1 for the supercells' structures, with our DFT code for their energies, our DFT code for the band edges and the permittivity, and pydefect 0.10.1 for the correction", "known_error": "Twenty donors' levels were 0.15 eV from measured ones on average, but the seven deeper than 0.1 eV were 0.4 off and the worst 1.4; formation energies were 0.5 eV off for Schottky and Frenkel pairs, nearly all in halides, and a like calculation of neutral oxygen vacancies was 0.8 eV off. All those tests but the oxygen vacancies' had VASP's energies for the supercells, and not our DFT code's. The cells weren't relaxed again in our DFT code, which would usually change the energies only slightly."}, "notes": ["Charges from +1 to −1 were calculated, in a supercell of 72 atoms whose images lie 9.6 Å apart. There, at one mean-value k-point, away from Γ, VASP relaxed ten defect structures with PBEsol, and then, with r²SCAN, the best at each charge that the defect held. A relaxation stops, often at its first step in the second functional, once it is predicted to gain under 4 meV more in the first or 8 meV in the second, and that gain is counted. One that runs out of steps may have up to 50 meV left. The size correction (after Kumagai and Oba) uses a static permittivity of 21 to 34 by axis.", "Only the nearest neighbours are listed, so longer bonds may be left out. In such a compound of Ti, HSE06's gap may be too wide as well as too narrow, and the levels' depths err with it. The edges' error also passes into the formation energies of charged states, and of those with a shallow or localised carrier.", "The remaining notes are on the crystal's structure and ground state.", "The gap in r²SCAN is typically 20 to 30% too narrow, by our tests."], "caution": "Some of these results are doubtful; see the notes after them.", "structure": {"cell": {"a": 5.296, "b": 9.565, "c": 5.297}, "sites": [["Ti", "2a", 0, 0, 0], ["Ti", "4k", 0.25, 0.25, 0.7498], ["Ge", "2c", 0.5, 0, 0.5], ["O", "4g", 0, 0.2047, 0], ["O", "4h", 0, 0.301, 0.5], ["O", "8l", 0.2472, 0.4593, 0.7456]], "relaxed_in": "r²SCAN", "starting_structure": "a calculated one from the Alexandria database"}, "values": {"host_band_gap_eV": 3.96, "stable_charges": [1], "further_charges_may_be_stable": true, "transition_levels": [], "formation_energy_with_fermi_level_at_valence_band_top_eV": {"+1": -2.92}, "formation_energy_with_fermi_level_in_mid_gap_eV": -0.94, "growth_for_these_energies": {"favours_the_defect": "most", "chemical_potentials_from_elements_at_0_K_eV": {"Sb": -2.3, "Ge": -3.25}, "in_equilibrium_with": ["the phases into which the crystal would decompose, in its place", "solid GeO₂ from the Materials Project", "solid SbO₂ from the Materials Project"]}}, "ground_state": {"method": "r²SCAN", "program": "our DFT code", "energy_above_hull_meV_per_atom": 30, "magnetic_order": "none"}, "notes_on_the_results": {"notes": ["Aligned by the mean electrostatic potential, HSE06's valence-band top lies 0.69 eV below r²SCAN's, and its conduction-band bottom 0.50 eV above r²SCAN's, whose gap is 2.77 eV with the supercell's settings. Unless it is said below, a deep level stays put while those edges move, so its depth changes by that edge's shift.", "The formation energies and levels are from single points in our DFT code with r²SCAN, at the same k-point, on the structures that VASP relaxed: the perfect cell's and the defect's at charges of +1 and −1. The elements' energies are our DFT code's too, as the chemical potentials are. The structures, the spins and the orbitals that decide which states count are VASP's. So are r²SCAN's own gap and band edges above.", "At a charge of +1, it has 6 O at 1.95 to 1.99 Å, where Ge had 6 O at 1.89 Å. At a charge of −1, it has 6 O at 2.04 to 2.15 Å, where Ge had 6 O at 1.89 Å.", "These energies put the crystal 30 meV per atom above its competing phases of other formulas, which is within the functional's error, so it is taken as level with them, which narrows the chemical potentials' range or fixes them.", "At a charge of −1, but for the move of the conduction-band bottom to HSE06's, electrons are bound hardly more deeply than in the perfect crystal, if at all, and may lie on the host. So that charge isn't counted. Whether a charge more negative than +1 is stable isn't known, since that turns on an energy that this method can't give.", "These numbers aren't settled, and are only for information. With the Fermi level at the valence-band top, the formation energy came out at 4.73 eV at a charge of −1. Counted from the valence-band top, the runs put the level (+1/−1) at 3.83 eV.", "O₂ is taken as no richer than at 1000 K and 1 bar, and all else is at 0 K. With the Fermi level less than 2.92 eV above the valence-band top its energy is below zero, so it would form until it had pushed the Fermi level back."]}, "run_times": {"this_property": ["Our DFT code, r²SCAN single point, 4 runs: from 13 s (12 atoms, 72 k-points) to 54 s (72 atoms, 1 k-point, charged cell) on 4 vCPUs (Intel Xeon), summing to 2.2 min.", "Our DFT code, HSE06 single point with band energies (12 atoms, 90 k-points, bands at 4 k-points): 68 s on 16 vCPUs (AMD EPYC).", "Our DFT code, r²SCAN single point with band energies (12 atoms, 162 k-points, bands at 4 k-points): 10 s on 4 vCPUs (AMD EPYC 9R45).", "Our DFT code, r²SCAN DFPT Γ-point phonons, permittivity and Born charges with their ground state (12 atoms, 5×5×5 k-mesh, further k-points of its own for the field's response): 3.0 min on 4 vCPUs (Intel Xeon Platinum 8488C).", "pydefect, finite-size charge corrections, 13 runs: 2 to 3 s each on 4 vCPUs, summing to 32 s.", "Its runs, timed or not, include those on the perfect crystal, and any on an element, but not those behind its hull of competing phases."]}}